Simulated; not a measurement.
{"material": "amorphous Al₂Sn₂O₇ on AlGaAs₂", "family": "amorphous insulators on silicon, germanium and other cubic channels", "design": {"channel": "AlGaAs2", "host": "Sn", "guest": "Al", "share": 0.5, "nitrogen": 0}, "what": "one periodic stack of amorphous Al₂Sn₂O₇ and AlGaAs₂(001), with two interfaces", "formula": "Al50Ga24Sn26As40O103", "method": "A stack is periodic, with two abrupt interfaces on AlGaAs₂(001), and has no native oxide, interlayer, hydrogen or fixed charge. Both of the channel's faces end in Al and Ga. The insulator has just enough extra anions to take the electrons of the faces' cut bonds. The channel is an unstrained, ordered cell of eight atoms, and not a random alloy. The insulator was melted and quenched between the faces by the learned potential PET-MAD, with every mass set to 25 u, under restraints that keep the channel whole, its back bonds free of anions, the anions apart and the film unpolarised. Then r²SCAN relaxed it for up to about eight steps at one k-point, with the channel's inner planes held, and lined up the two sides by the potentials at their atoms. The insulator's edges are medians over 6 cells of the glass alone, which PET-MAD quenched and r²SCAN relaxed. They are from PBE0 with 1/ε∞ of exact exchange, in one snapshot of PET-MAD's zero-point and 300 K vibrations. The channel's edges are HSE06's at r²SCAN's lattice, with the valence edge raised as spin–orbit coupling raises r²SCAN's. The code is our DFT code, but for the channel's lattice and spin–orbit shift and the glass's ε∞, which are VASP's.", "check_against_measurements": {"summary": "This method failed its check, against internal photoemission from one group on 12 channels and photoemission from seven groups on silicon. Between channels, a change in the insulator's conduction edge over the channel's valence edge was 0.68 eV off (root mean square), where 0.5 was allowed and predicting no change gives 0.70. A change of insulator was 0.69 eV off for electrons, against 0.64, and 0.87 for holes, against 0.92. Without silica, both were about twice as far off as predicting no change. Against internal photoemission, the conduction edges of insulators other than silica lay 0.5 eV too low on silicon, on average, and 0.5 eV too high on germanium. Barriers for holes were 0.7 eV too high on average, and Al₂O₃'s and HfO₂'s on silicon 0.9 to 2.3 eV too high. Nine of the alloy channels weren't compared, SiGe among them. The channel's gap, which the barrier for electrons subtracts, is unchecked, as are the density, the permittivity and the bonds.", "properties": {}}, "caveats": ["The potential feels no long-range field, and it sets where the ions near the interface end up, and so the interface's dipole. Melting eight pairs again in r²SCAN moved their mean barriers by up to 0.7 eV, and the standard errors leave that out.", "A stack has a gap if r²SCAN gives it over 0.3 eV at its one k-point. The others are averaged in, and the mean is unsound if they are the majority.", "By our own rule, a cell is partly crystallised if its cations' strongest Bragg peak is over half a perfect crystal's. Glassy ones have 0.15 to 0.4 of it, and some lie between.", "The hybrid's gaps of these glasses can miss those of real films by about 2 eV either way. Silica's is 9.9 eV against a measured 8.9 (Afanas'ev and Stesmans, 2000)."], "this_stack": {"electron_barrier_ev": null, "hole_barrier_ev": null, "r2scan_gap_at_one_k_point_ev": 0.198}, "mean_of_all_stacks": {"electron_barrier_ev": null, "hole_barrier_ev": null, "percent_with_a_gap": 0.0}, "partly_crystallised": false, "strongest_bragg_peak_of_the_cations": 0.16, "mean_atom_of_the_channel_faces": {"bonds_to_insulator_anions": 2.125, "bonds_to_insulator_cations": 0.188, "bonds_along_the_face": 0.0, "share_with_under_four_bonds": 0.062}, "largest_force_left_ev_angstrom": 0.372, "quench_ps": 14.1, "structure_from_learned_potential": {"lattice_angstrom": [[11.347, 0.0, 0.0], [0.0, 11.347, 0.0], [0.0, 0.0, 31.838]], "sites_fractional": [["Al", 0.9848, 0.9875, 0.4439], ["Ga", 0.2803, 0.2541, 0.4518], ["Al", 0.0088, 0.5171, 0.4503], ["Ga", 0.236, 0.7097, 0.4415], ["Al", 0.4617, 0.9851, 0.4543], ["Ga", 0.7224, 0.183, 0.4544], ["Al", 0.4965, 0.4934, 0.454], ["Ga", 0.7263, 0.7266, 0.44], ["As", 0.1199, 0.3656, 0.4083], ["As", 0.379, 0.1249, 0.4011], ["As", 0.1243, 0.8654, 0.4022], ["As", 0.3782, 0.6057, 0.3991], ["As", 0.6284, 0.3628, 0.4105], ["As", 0.8682, 0.1178, 0.3995], ["As", 0.6096, 0.8756, 0.4026], ["As", 0.8761, 0.6206, 0.3995], ["Al", 0.9972, 0.2496, 0.3588], ["Ga", 0.2492, 0.9996, 0.3587], ["Al", 0.9969, 0.7485, 0.356], ["Ga", 0.241, 0.489, 0.3582], ["Al", 0.5033, 0.2535, 0.3591], ["Ga", 0.7417, 0.9922, 0.3571], ["Al", 0.4961, 0.746, 0.357], ["Ga", 0.7468, 0.4888, 0.3598], ["As", 0.1246, 0.125, 0.3119], ["As", 0.3754, 0.375, 0.3119], ["As", 0.1246, 0.625, 0.3119], ["As", 0.3754, 0.875, 0.3119], ["As", 0.6246, 0.125, 0.3119], ["As", 0.8754, 0.375, 0.3119], ["As", 0.6246, 0.625, 0.3119], ["As", 0.8754, 0.875, 0.3119], ["Al", 0.0, 0.0, 0.2673], ["Ga", 0.25, 0.25, 0.2673], ["Al", 0.0, 0.5, 0.2673], ["Ga", 0.25, 0.75, 0.2673], ["Al", 0.5, 0.0, 0.2673], ["Ga", 0.75, 0.25, 0.2673], ["Al", 0.5, 0.5, 0.2673], ["Ga", 0.75, 0.75, 0.2673], ["As", 0.1246, 0.375, 0.2228], ["As", 0.3754, 0.125, 0.2228], ["As", 0.1246, 0.875, 0.2228], ["As", 0.3754, 0.625, 0.2228], ["As", 0.6246, 0.375, 0.2228], ["As", 0.8754, 0.125, 0.2228], ["As", 0.6246, 0.875, 0.2228], ["As", 0.8754, 0.625, 0.2228], ["Al", 0.0, 0.25, 0.1782], ["Ga", 0.25, 0.0, 0.1782], ["Al", 0.0, 0.75, 0.1782], ["Ga", 0.25, 0.5, 0.1782], ["Al", 0.5, 0.25, 0.1782], ["Ga", 0.75, 0.0, 0.1782], ["Al", 0.5, 0.75, 0.1782], ["Ga", 0.75, 0.5, 0.1782], ["As", 0.1246, 0.125, 0.1337], ["As", 0.3754, 0.375, 0.1337], ["As", 0.1246, 0.625, 0.1337], ["As", 0.3754, 0.875, 0.1337], ["As", 0.6246, 0.125, 0.1337], ["As", 0.8754, 0.375, 0.1337], ["As", 0.6246, 0.625, 0.1337], ["As", 0.8754, 0.875, 0.1337], ["Al", 0.0071, 0.9976, 0.0872], ["Ga", 0.2496, 0.2475, 0.0905], ["Al", 0.996, 0.5045, 0.0889], ["Ga", 0.2448, 0.7564, 0.0874], ["Al", 0.516, 0.9887, 0.0886], ["Ga", 0.758, 0.2409, 0.0878], ["Al", 0.5036, 0.5008, 0.0895], ["Ga", 0.7501, 0.7511, 0.0839], ["As", 0.1194, 0.3737, 0.0478], ["As", 0.3941, 0.1274, 0.0529], ["As", 0.1317, 0.888, 0.0382], ["As", 0.387, 0.6417, 0.0481], ["As", 0.6315, 0.3698, 0.0471], ["As", 0.8994, 0.1277, 0.0399], ["As", 0.6391, 0.8828, 0.0355], ["As", 0.8844, 0.6289, 0.0383], ["Al", 0.9967, 0.2787, 0.9907], ["Ga", 0.3012, 0.0106, 0.0002], ["Al", 0.0021, 0.7718, 0.9898], ["Ga", 0.2761, 0.4911, 0.016], ["Al", 0.4875, 0.2629, 0.0032], ["Ga", 0.7973, 0.0025, 0.9878], ["Al", 0.4798, 0.7778, 0.9934], ["Ga", 0.7733, 0.4711, 0.0021], ["O", 0.8559, 0.7662, 0.5665], ["O", 0.054, 0.2487, 0.5645], ["O", 0.7802, 0.1181, 0.9454], ["O", 0.1037, 0.2701, 0.9487], ["O", 0.3842, 0.3775, 0.6687], ["O", 0.0336, 0.8719, 0.6092], ["Sn", 0.5599, 0.6464, 0.6859], ["O", 0.7659, 0.2409, 0.6998], ["O", 0.5512, 0.9611, 0.5995], ["O", 0.9141, 0.0978, 0.6391], ["O", 0.442, 0.1389, 0.5492], ["O", 0.135, 0.2691, 0.6517], ["O", 0.8117, 0.9452, 0.8776], ["O", 0.3927, 0.3718, 0.4669], ["O", 0.311, 0.1528, 0.9616], ["O", 0.8641, 0.3467, 0.9741], ["O", 0.821, 0.749, 0.7937], ["Al", 0.9923, 0.7238, 0.5973], ["O", 0.9268, 0.6673, 0.6438], ["Sn", 0.0917, 0.303, 0.8843], ["O", 0.872, 0.9294, 0.4716], ["O", 0.5078, 0.8872, 0.4989], ["O", 0.0786, 0.4084, 0.7225], ["Sn", 0.8498, 0.7963, 0.9037], ["O", 0.0448, 0.9832, 0.8938], ["O", 0.3624, 0.68, 0.6997], ["Sn", 0.7891, 0.5973, 0.763], ["O", 0.734, 0.5121, 0.5666], ["O", 0.729, 0.34, 0.8744], ["O", 0.2652, 0.7204, 0.7785], ["Sn", 0.8457, 0.5952, 0.5309], ["Al", 0.6102, 0.9516, 0.726], ["Al", 0.5022, 0.2292, 0.8124], ["Al", 0.1895, 0.9439, 0.5002], ["O", 0.105, 0.8171, 0.5139], ["O", 0.7597, 0.4395, 0.7322], ["O", 0.9372, 0.4311, 0.6505], ["O", 0.136, 0.7094, 0.6817], ["O", 0.7358, 0.6754, 0.7082], ["Sn", 0.8998, 0.8861, 0.7676], ["Al", 0.8487, 0.323, 0.8372], ["Sn", 0.2079, 0.9098, 0.6086], ["O", 0.2178, 0.0224, 0.8064], ["O", 0.5388, 0.8225, 0.705], ["Al", 0.6256, 0.446, 0.8479], ["O", 0.5883, 0.6374, 0.4586], ["O", 0.3676, 0.3575, 0.9985], ["O", 0.7369, 0.4922, 0.8132], ["O", 0.3616, 0.1999, 0.7879], ["O", 0.2339, 0.991, 0.5503], ["O", 0.0506, 0.4752, 0.9005], ["O", 0.7332, 0.6786, 0.9149], ["O", 0.2785, 0.4489, 0.7524], ["O", 0.5211, 0.0216, 0.7623], ["O", 0.963, 0.4263, 0.8284], ["Al", 0.9265, 0.0416, 0.8662], ["Sn", 0.3625, 0.3876, 0.5307], ["O", 0.7584, 0.9689, 0.743], ["O", 0.6754, 0.7029, 0.6356], ["Al", 0.8172, 0.7566, 0.6687], ["O", 0.8153, 0.2035, 0.5019], ["O", 0.1889, 0.7157, 0.5941], ["O", 0.8014, 0.889, 0.6333], ["O", 0.8474, 0.2518, 0.7875], ["Sn", 0.2023, 0.9758, 0.8705], ["O", 0.9377, 0.213, 0.868], ["O", 0.1774, 0.5073, 0.6466], ["O", 0.3549, 0.9894, 0.8973], ["Sn", 0.1375, 0.3734, 0.5991], ["Al", 0.6157, 0.5925, 0.9298], ["O", 0.5418, 0.5756, 0.7434], ["Sn", 0.3746, 0.5984, 0.7579], ["O", 0.4846, 0.4088, 0.5796], ["O", 0.2517, 0.0842, 0.6166], ["O", 0.0758, 0.059, 0.4836], ["O", 0.1383, 0.9675, 0.6722], ["O", 0.2485, 0.1754, 0.7102], ["O", 0.5432, 0.5236, 0.8867], ["O", 0.1272, 0.605, 0.4693], ["O", 0.5879, 0.0904, 0.4759], ["Sn", 0.1659, 0.6567, 0.5314], ["O", 0.0754, 0.8624, 0.7572], ["Sn", 0.6745, 0.8306, 0.5931], ["Al", 0.2148, 0.8707, 0.7835], ["Al", 0.0767, 0.8474, 0.7007], ["O", 0.5189, 0.1593, 0.8609], ["O", 0.3393, 0.3263, 0.9089], ["Al", 0.1498, 0.5751, 0.929], ["O", 0.9616, 0.6952, 0.8746], ["O", 0.0087, 0.6051, 0.5602], ["O", 0.4516, 0.6153, 0.6328], ["Al", 0.275, 0.6655, 0.6478], ["Sn", 0.026, 0.5602, 0.6847], ["O", 0.3108, 0.9607, 0.4673], ["O", 0.2619, 0.2369, 0.5114], ["O", 0.4922, 0.3778, 0.8312], ["Sn", 0.3732, 0.0779, 0.7394], ["O", 0.5478, 0.2251, 0.9525], ["Sn", 0.3707, 0.4629, 0.8678], ["O", 0.8892, 0.8622, 0.9647], ["O", 0.9411, 0.0262, 0.8099], ["O", 0.9203, 0.0007, 0.5536], ["O", 0.608, 0.2509, 0.7755], ["Sn", 0.4899, 0.7112, 0.5049], ["O", 0.5219, 0.6666, 0.9618], ["O", 0.7872, 0.7306, 0.4949], ["Sn", 0.9654, 0.1499, 0.5244], ["O", 0.0808, 0.6855, 0.9563], ["O", 0.7095, 0.9312, 0.5425], ["Sn", 0.5622, 0.0265, 0.5363], ["Al", 0.1746, 0.1179, 0.6638], ["Al", 0.732, 0.2949, 0.7525], ["O", 0.3249, 0.8217, 0.6432], ["O", 0.2203, 0.4736, 0.9613], ["Sn", 0.7185, 0.2806, 0.9366], ["Al", 0.9669, 0.1524, 0.7769], ["Al", 0.532, 0.0588, 0.6446], ["O", 0.4212, 0.0113, 0.6804], ["O", 0.9123, 0.4844, 0.4902], ["Al", 0.0, 0.5606, 0.856], ["O", 0.6797, 0.4582, 0.9532], ["O", 0.5277, 0.2017, 0.6304], ["Al", 0.3846, 0.8537, 0.6941], ["Al", 0.2232, 0.1824, 0.8128], ["O", 0.3015, 0.9135, 0.7378], ["O", 0.3737, 0.5841, 0.822], ["O", 0.5726, 0.7101, 0.5603], ["O", 0.2127, 0.3687, 0.8376], ["O", 0.2184, 0.485, 0.551], ["Sn", 0.4159, 0.1507, 0.9088], ["O", 0.465, 0.5317, 0.5099], ["O", 0.3007, 0.2913, 0.5879], ["Al", 0.2902, 0.1404, 0.5617], ["O", 0.3134, 0.717, 0.4974], ["O", 0.2055, 0.8212, 0.8409], ["O", 0.6522, 0.0294, 0.6787], ["Al", 0.8458, 0.872, 0.5205], ["O", 0.0946, 0.2388, 0.7875], ["Al", 0.4347, 0.3158, 0.6222], ["Sn", 0.1135, 0.4312, 0.7851], ["Al", 0.9163, 0.9739, 0.6082], ["O", 0.1133, 0.5847, 0.8184], ["Sn", 0.7792, 0.4, 0.671], ["Sn", 0.5833, 0.5517, 0.5948], ["Sn", 0.8235, 0.0711, 0.6907], ["Al", 0.2625, 0.314, 0.9586], ["O", 0.918, 0.8429, 0.7017], ["O", 0.6331, 0.4753, 0.6519], ["O", 0.9564, 0.5921, 0.7413], ["O", 0.9615, 0.0843, 0.7287], ["O", 0.1979, 0.1652, 0.8684], ["O", 0.388, 0.8914, 0.9813], ["Al", 0.2413, 0.67, 0.8339], ["O", 0.2558, 0.5993, 0.8879], ["Sn", 0.2359, 0.3576, 0.6967]]}, "structure_after_r2scan": {"lattice_angstrom": [[11.347, 0.0, 0.0], [0.0, 11.347, 0.0], [0.0, 0.0, 31.838]], "sites_fractional": [["Al", 0.982, 0.9856, 0.4416], ["Ga", 0.2813, 0.2688, 0.4503], ["Al", 0.0046, 0.5281, 0.4514], ["Ga", 0.2324, 0.7214, 0.4422], ["Al", 0.4597, 0.995, 0.4538], ["Ga", 0.7161, 0.1883, 0.4533], ["Al", 0.4952, 0.5035, 0.4527], ["Ga", 0.7225, 0.7333, 0.4396], ["As", 0.1176, 0.3732, 0.4075], ["As", 0.374, 0.1339, 0.399], ["As", 0.1236, 0.8694, 0.3999], ["As", 0.3724, 0.6145, 0.3986], ["As", 0.6299, 0.3673, 0.4097], ["As", 0.8653, 0.1222, 0.3987], ["As", 0.609, 0.8833, 0.4013], ["As", 0.8716, 0.6252, 0.3989], ["Al", 0.9979, 0.2513, 0.359], ["Ga", 0.2501, 0.0013, 0.3579], ["Al", 0.9973, 0.7484, 0.3558], ["Ga", 0.2414, 0.4916, 0.3582], ["Al", 0.5061, 0.2567, 0.3588], ["Ga", 0.7432, 0.9951, 0.3565], ["Al", 0.4961, 0.7481, 0.3572], ["Ga", 0.7466, 0.4905, 0.3594], ["As", 0.1246, 0.125, 0.3119], ["As", 0.3754, 0.375, 0.3119], ["As", 0.1246, 0.625, 0.3119], ["As", 0.3754, 0.875, 0.3119], ["As", 0.6246, 0.125, 0.3119], ["As", 0.8754, 0.375, 0.3119], ["As", 0.6246, 0.625, 0.3119], ["As", 0.8754, 0.875, 0.3119], ["Al", 0.0, 0.0, 0.2673], ["Ga", 0.25, 0.25, 0.2673], ["Al", 0.0, 0.5, 0.2673], ["Ga", 0.25, 0.75, 0.2673], ["Al", 0.5, 0.0, 0.2673], ["Ga", 0.75, 0.25, 0.2673], ["Al", 0.5, 0.5, 0.2673], ["Ga", 0.75, 0.75, 0.2673], ["As", 0.1246, 0.375, 0.2228], ["As", 0.3754, 0.125, 0.2228], ["As", 0.1246, 0.875, 0.2228], ["As", 0.3754, 0.625, 0.2228], ["As", 0.6246, 0.375, 0.2228], ["As", 0.8754, 0.125, 0.2228], ["As", 0.6246, 0.875, 0.2228], ["As", 0.8754, 0.625, 0.2228], ["Al", 0.0, 0.25, 0.1782], ["Ga", 0.25, 0.0, 0.1782], ["Al", 0.0, 0.75, 0.1782], ["Ga", 0.25, 0.5, 0.1782], ["Al", 0.5, 0.25, 0.1782], ["Ga", 0.75, 0.0, 0.1782], ["Al", 0.5, 0.75, 0.1782], ["Ga", 0.75, 0.5, 0.1782], ["As", 0.1246, 0.125, 0.1337], ["As", 0.3754, 0.375, 0.1337], ["As", 0.1246, 0.625, 0.1337], ["As", 0.3754, 0.875, 0.1337], ["As", 0.6246, 0.125, 0.1337], ["As", 0.8754, 0.375, 0.1337], ["As", 0.6246, 0.625, 0.1337], ["As", 0.8754, 0.875, 0.1337], ["Al", 0.0015, 0.0017, 0.0882], ["Ga", 0.2487, 0.2484, 0.0902], ["Al", 0.9936, 0.5067, 0.0887], ["Ga", 0.2457, 0.7523, 0.0911], ["Al", 0.5137, 0.9933, 0.0878], ["Ga", 0.7558, 0.2439, 0.0867], ["Al", 0.5075, 0.495, 0.089], ["Ga", 0.747, 0.7546, 0.0845], ["As", 0.1216, 0.3794, 0.048], ["As", 0.3865, 0.1275, 0.0493], ["As", 0.1175, 0.871, 0.0434], ["As", 0.3931, 0.6469, 0.0523], ["As", 0.622, 0.3588, 0.0433], ["As", 0.9025, 0.1357, 0.0392], ["As", 0.6392, 0.8892, 0.0352], ["As", 0.8779, 0.6307, 0.0386], ["Al", 0.0005, 0.291, 0.9904], ["Ga", 0.2876, 0.9701, 0.0147], ["Al", 0.9874, 0.7745, 0.9904], ["Ga", 0.2748, 0.5083, 0.019], ["Al", 0.4611, 0.2598, 0.9933], ["Ga", 0.7977, 0.0151, 0.987], ["Al", 0.4824, 0.7736, 0.9967], ["Ga", 0.7676, 0.4725, 0.0034], ["O", 0.8431, 0.7825, 0.5659], ["O", 0.0708, 0.2116, 0.5595], ["O", 0.7797, 0.1314, 0.9451], ["O", 0.1093, 0.292, 0.9486], ["O", 0.3765, 0.385, 0.6659], ["O", 0.0234, 0.8994, 0.6066], ["Sn", 0.5587, 0.6725, 0.6852], ["O", 0.7624, 0.2635, 0.7011], ["O", 0.5419, 0.9745, 0.5989], ["O", 0.898, 0.1236, 0.6368], ["O", 0.4199, 0.147, 0.5429], ["O", 0.1233, 0.2924, 0.6505], ["O", 0.8141, 0.9606, 0.8793], ["O", 0.3945, 0.3827, 0.4643], ["O", 0.3333, 0.2019, 0.9611], ["O", 0.8661, 0.3554, 0.9745], ["O", 0.8062, 0.7797, 0.7934], ["Al", 0.9919, 0.7469, 0.5966], ["O", 0.9251, 0.6953, 0.6436], ["Sn", 0.1002, 0.3232, 0.8848], ["O", 0.866, 0.9386, 0.4702], ["O", 0.5017, 0.8962, 0.4971], ["O", 0.0667, 0.4293, 0.7241], ["Sn", 0.8528, 0.81, 0.9035], ["O", 0.0475, 0.0039, 0.894], ["O", 0.3524, 0.7094, 0.6994], ["Sn", 0.7813, 0.6251, 0.7639], ["O", 0.7286, 0.5257, 0.5666], ["O", 0.7296, 0.3543, 0.8728], ["O", 0.2572, 0.744, 0.7777], ["Sn", 0.8399, 0.6106, 0.5316], ["Al", 0.6003, 0.9794, 0.725], ["Al", 0.4938, 0.2529, 0.8093], ["Al", 0.1895, 0.9567, 0.498], ["O", 0.1054, 0.829, 0.5078], ["O", 0.7589, 0.4636, 0.7343], ["O", 0.931, 0.463, 0.6538], ["O", 0.1213, 0.7507, 0.6841], ["O", 0.7316, 0.6999, 0.7082], ["Sn", 0.8876, 0.9132, 0.7674], ["Al", 0.8542, 0.3328, 0.8389], ["Sn", 0.1967, 0.9351, 0.6084], ["O", 0.2171, 0.0441, 0.8075], ["O", 0.5316, 0.8479, 0.7047], ["Al", 0.6264, 0.4633, 0.8468], ["O", 0.5851, 0.647, 0.4552], ["O", 0.371, 0.3847, 0.9992], ["O", 0.7281, 0.529, 0.8139], ["O", 0.3539, 0.2274, 0.785], ["O", 0.2236, 0.0041, 0.5488], ["O", 0.0543, 0.494, 0.8994], ["O", 0.7367, 0.6948, 0.9173], ["O", 0.2727, 0.4735, 0.7502], ["O", 0.5111, 0.0552, 0.7598], ["O", 0.9578, 0.444, 0.8279], ["Al", 0.9269, 0.0586, 0.867], ["Sn", 0.3541, 0.4061, 0.5293], ["O", 0.7463, 0.9976, 0.7434], ["O", 0.6764, 0.7252, 0.6358], ["Al", 0.8114, 0.7818, 0.6673], ["O", 0.8138, 0.2149, 0.4985], ["O", 0.1694, 0.7369, 0.5954], ["O", 0.7925, 0.913, 0.6314], ["O", 0.8447, 0.2696, 0.7884], ["Sn", 0.2047, 0.9942, 0.8709], ["O", 0.945, 0.2302, 0.8696], ["O", 0.18, 0.549, 0.6602], ["O", 0.3487, 0.0094, 0.9031], ["Sn", 0.0915, 0.3788, 0.5929], ["Al", 0.622, 0.6036, 0.9304], ["O", 0.5337, 0.6022, 0.7422], ["Sn", 0.3664, 0.6224, 0.7559], ["O", 0.4773, 0.4269, 0.5786], ["O", 0.2445, 0.1071, 0.6148], ["O", 0.0731, 0.0621, 0.4787], ["O", 0.126, 0.9994, 0.6706], ["O", 0.2403, 0.2025, 0.7085], ["O", 0.547, 0.5443, 0.8861], ["O", 0.1219, 0.618, 0.4665], ["O", 0.5815, 0.0995, 0.4737], ["Sn", 0.1632, 0.6737, 0.5306], ["O", 0.0648, 0.8932, 0.7579], ["Sn", 0.6685, 0.8458, 0.5914], ["Al", 0.207, 0.8943, 0.7827], ["Al", 0.0641, 0.8863, 0.7014], ["O", 0.5, 0.1702, 0.8554], ["O", 0.3275, 0.3631, 0.9061], ["Al", 0.148, 0.5976, 0.9284], ["O", 0.9576, 0.7125, 0.8704], ["O", 0.0018, 0.6338, 0.5568], ["O", 0.4577, 0.6371, 0.634], ["Al", 0.2493, 0.6963, 0.6533], ["Sn", 0.0192, 0.5919, 0.6876], ["O", 0.3088, 0.9733, 0.4644], ["O", 0.2498, 0.2577, 0.5067], ["O", 0.489, 0.3978, 0.8324], ["Sn", 0.3614, 0.1047, 0.7366], ["O", 0.548, 0.2413, 0.9455], ["Sn", 0.3756, 0.4948, 0.8677], ["O", 0.8847, 0.8747, 0.9658], ["O", 0.9333, 0.0476, 0.8105], ["O", 0.9017, 0.0102, 0.551], ["O", 0.6069, 0.2817, 0.7767], ["Sn", 0.4886, 0.72, 0.5035], ["O", 0.5265, 0.6654, 0.9647], ["O", 0.7784, 0.7417, 0.4941], ["Sn", 0.9603, 0.1471, 0.5189], ["O", 0.0664, 0.705, 0.9527], ["O", 0.6941, 0.9452, 0.5397], ["Sn", 0.5455, 0.0384, 0.5362], ["Al", 0.1702, 0.1469, 0.6619], ["Al", 0.7323, 0.3187, 0.7536], ["O", 0.3125, 0.8449, 0.6425], ["O", 0.217, 0.5036, 0.9638], ["Sn", 0.7191, 0.2936, 0.936], ["Al", 0.9625, 0.1705, 0.7765], ["Al", 0.5236, 0.0777, 0.6424], ["O", 0.413, 0.0334, 0.6787], ["O", 0.905, 0.4989, 0.4905], ["Al", 0.9987, 0.5761, 0.8546], ["O", 0.6842, 0.4682, 0.9519], ["O", 0.5181, 0.2157, 0.6235], ["Al", 0.3765, 0.877, 0.6932], ["Al", 0.2217, 0.2063, 0.8129], ["O", 0.2921, 0.9392, 0.7367], ["O", 0.3697, 0.6084, 0.8206], ["O", 0.567, 0.7217, 0.5595], ["O", 0.2085, 0.3808, 0.8349], ["O", 0.2244, 0.5151, 0.5431], ["Sn", 0.405, 0.1759, 0.9047], ["O", 0.4684, 0.5417, 0.5074], ["O", 0.2904, 0.3104, 0.5826], ["Al", 0.264, 0.1627, 0.5583], ["O", 0.3133, 0.7314, 0.4955], ["O", 0.2006, 0.8422, 0.8404], ["O", 0.6435, 0.0543, 0.6773], ["Al", 0.8313, 0.8853, 0.5194], ["O", 0.0897, 0.2525, 0.7876], ["Al", 0.4193, 0.3276, 0.6181], ["Sn", 0.1114, 0.4455, 0.7843], ["Al", 0.9048, 0.9986, 0.6063], ["O", 0.113, 0.5992, 0.8176], ["Sn", 0.7766, 0.4236, 0.6732], ["Sn", 0.5788, 0.5639, 0.5957], ["Sn", 0.8148, 0.0929, 0.6896], ["Al", 0.2651, 0.3496, 0.958], ["O", 0.9052, 0.8758, 0.701], ["O", 0.6322, 0.494, 0.6528], ["O", 0.9491, 0.6255, 0.7432], ["O", 0.9514, 0.1028, 0.7285], ["O", 0.2104, 0.1846, 0.8699], ["O", 0.3741, 0.873, 0.9848], ["Al", 0.2354, 0.6916, 0.8326], ["O", 0.2537, 0.6246, 0.8872], ["Sn", 0.224, 0.391, 0.6923]]}, "definitions": "The barrier for holes is the channel's valence edge less the insulator's, and that for electrons is the insulator's conduction edge less the channel's. By our own rule, the glass's valence edge passes over one filled level for every 20 anions, which in oxides usually puts it 0.2 to 0.7 eV under the highest, and with nitrogen can put it further. Its conduction edge passes over up to as many empty levels that are spread over fewer than ten atoms.", "notes_on_the_results": {"why_null": "Most of this design's stacks have no gap, so charge can cross their interfaces and pin the line-up. The mean barriers are left null, as are those of each stack with no gap."}, "run_times": ["r²SCAN and HSE06 on the channel's crystal in our DFT code (8 atoms): 41 s on 16 vCPUs (AMD EPYC).", "melt, quench and vibrations of the glass with PET-MAD, 6 runs (121 atoms): 2,527 to 3,013 s each on 4 vCPUs (AMD EPYC).", "r²SCAN relaxation of the glass in our DFT code, 6 runs (121 atoms): 102 to 208 s each on 16 vCPUs (AMD EPYC, Intel Xeon).", "levels of the glass in our DFT code, once with HSE06 and twice with dielectric-dependent PBE0, 6 runs (121 atoms): 276 to 430 s each on 16 vCPUs (AMD EPYC, Intel Xeon).", "melt and quench of the insulator on the channel with PET-MAD, 10 runs (243 atoms): 783 to 2,420 s each on 16 vCPUs (AMD EPYC, Intel Xeon).", "r²SCAN relaxation of the stack in our DFT code, 10 runs (243 atoms): 183 to 547 s each on 16 vCPUs (AMD EPYC, Intel Xeon)."]}